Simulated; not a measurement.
{"material": "amorphous SiO₂/largely crystalline HfO₂ with an oxide layer of 75% P and 25% Dy", "family": "dipole layers between amorphous silica and largely crystalline hafnia", "design": {"dopant": "Dy", "codopant": "P", "share": 75}, "added_cations_1e14_per_cm2": {"Dy": 1.81, "P": 5.44}, "method": "Learned potentials made this structure. NEP89 quenched the two films, and PET-MAD relaxed them, and then, with every mass set to 25 u, melted the middle of the stack at 5000 K, held it at 3200 K for 4.5 ps, cooled it to 1400 K in 9 ps and then to 100 K, and relaxed it. r²SCAN in our DFT code at 500 eV (PAW, Γ point, dipole correction) then relaxed it for up to 12 steps, towards 0.12 eV/Å. Atoms tagged 0 stayed where the potentials put them, and those tagged 2 moved as one body. The undoped stacks' and crystalline oxides' values were calculated beforehand in our DFT code, with the same PAW files. A threshold shift is the vacuum step of a blank, which is the same stack with a layer of HfO₂, less this stack's. The learned potential is poor for open 4f shells, so it melted Y in place of Dy, and only the DFT relaxation tells the two apart. There Dy is trivalent, with its 4f electrons held in the core, so their levels are left out of the gap. In trials with P alone, no chain of bonds joined the silica to the hafnia in 3 of 16 cells. The shift of such a cell is that of two separate faces with the oxide between them, and not of a bonded gate stack.", "check_against_measurements": "This method missed its check: for six elements, differences between mean shifts were 0.32 V off, where 0.25 was allowed and predicting no change gives 0.44. That supports a large change's direction, and not its size. The other quantities are unchecked. Measured with Dy alone, in other stacks: about −0.25 V from a 1 nm cap, of which an unknown share reached the interface (Van Elshocht et al., Journal of Vacuum Science and Technology B 27, 209, 2009). No measured shift was compared for P.", "limits": "There is no silicon channel, gate metal or fixed charge, and the layer was put at the interface by hand. The potentials have no explicit long-range electrostatics. PET-MAD's energies favour large dipoles more than r²SCAN's do, so it probably exaggerates differences between layers. The slab's free faces can set its gap. The melt's height is fixed by an assumed volume for each oxide, which the added thickness mostly repeats.", "note": "This is one small glass. Its step scatters from glass to glass by 0.6 to 1.2 V, depending on the layer, so only the mean of many is a prediction. A state's shares are as our DFT code divides it among the atoms, and another division would give other shares.", "caution": "Some of these results are doubtful; see the notes after them.", "zero_of_the_shifts": "The blank only adds HfO₂ to HfO₂, which should shift nothing, yet its vacuum step lies 0.26 ± 0.05 V from that of the stack with no layer, for an unknown cause. So the zero of these shifts is unsure by about that much, and those from the blank were mostly more negative than the measured ones.", "threshold_shift_of_all_cells_V": {"mean": -0.463, "standard_error": 0.103, "cells": 126, "mean_from_the_stack_with_no_layer": -0.189}, "r2SCAN": {"vacuum_step_hafnia_less_silica_eV": 0.869, "slab_gap_eV": 3.164, "highest_filled_state_shares": {"O": 0.95, "Si": 0.0, "Hf": 0.05, "Dy": 0.0, "P": 0.0}, "lowest_empty_state_shares": {"O": 0.66, "Si": 0.33, "Hf": 0.0, "Dy": 0.01, "P": 0.0}, "threshold_shift_V": -2.428, "largest_force_left_eV_per_angstrom": 0.071, "dopants": {"Dy": {"effective_coordination_number": 4.07, "oxygen_bond_angstrom": 2.147, "share_of_its_oxygens_on_Si": 0.38, "share_of_its_oxygens_on_Hf": 0.25}, "P": {"effective_coordination_number": 3.95, "oxygen_bond_angstrom": 1.537, "share_of_its_oxygens_on_Si": 0.25, "share_of_its_oxygens_on_Hf": 0.62}}, "Si_O_Si_bridges": 43, "oxygens_on_one_Si": 10, "O_O_bonds": 0}, "structure_from_the_learned_potentials": {"cell_angstrom": [10.5, 10.5, 30.0], "elements": "O O Si O O O O Si Si O O Si O O O Si O O Si Si Si O O Si O O O Si O O Si Si O O O O O Si Si O O O Si Si O O Si O O Si O O O O O O O O O Si O Si Si O O O O Si Si O O Si O Hf O Hf O Hf Hf O O Hf Hf O O O O Hf O O O O O O O Hf O Hf O Hf O Hf O O Hf O O Hf O O O Hf O Hf O O O O O Hf O O O Hf O O O O Hf Hf O Hf Hf Hf O O O Hf O O O O O Hf O O O O Dy O O P O Dy P O P O O O O P O O P O O O P O", "tags": "01110100010100111001001000001100110001001010111011101010000110101111011111221112112122221122211211111212211122222222111112111212122112122221122211111111111111111111111111", "positions_angstrom": [[2.293, 9.936, 7.156], [7.946, 0.576, 10.01], [5.838, 8.027, 11.431], [3.065, 5.199, 10.822], [10.026, 10.475, 7.361], [0.684, 8.611, 14.927], [7.614, 9.796, 6.052], [3.198, 8.731, 6.562], [0.568, 2.601, 8.629], [4.142, 1.036, 12.914], [9.346, 1.275, 5.264], [4.154, 10.445, 11.703], [1.461, 1.271, 8.637], [9.196, 4.045, 5.396], [5.606, 2.76, 11.735], [6.264, 5.814, 9.701], [0.592, 0.322, 16.452], [6.15, 9.936, 8.208], [1.002, 10.329, 8.056], [5.421, 2.783, 10.079], [3.392, 6.002, 7.438], [3.493, 7.612, 7.714], [9.386, 7.002, 12.002], [0.441, 7.893, 5.761], [5.853, 1.203, 6.246], [0.282, 7.858, 7.403], [1.754, 5.787, 7.504], [6.083, 5.442, 6.703], [7.745, 6.14, 10.406], [5.216, 0.449, 10.526], [0.398, 6.431, 8.213], [9.341, 2.633, 6.185], [7.915, 5.073, 12.702], [3.799, 2.76, 9.937], [2.081, 8.043, 5.49], [0.166, 2.857, 7.087], [4.703, 9.292, 6.08], [2.987, 4.118, 9.622], [6.062, 10.117, 6.592], [10.09, 9.16, 5.18], [3.096, 3.529, 12.727], [6.029, 2.026, 8.707], [2.67, 5.095, 12.401], [9.2, 10.286, 5.956], [1.014, 9.327, 9.332], [1.452, 3.791, 9.273], [1.157, 9.68, 10.889], [9.614, 5.577, 7.618], [10.417, 0.17, 11.201], [4.463, 2.642, 12.905], [9.828, 2.324, 9.635], [6.267, 6.156, 8.146], [3.223, 6.076, 13.518], [4.55, 5.86, 6.237], [2.627, 10.291, 11.221], [10.116, 6.56, 5.25], [7.469, 5.895, 5.93], [5.995, 3.833, 6.707], [8.076, 2.392, 7.165], [6.552, 10.317, 9.719], [6.766, 8.894, 10.466], [9.087, 5.544, 6.041], [9.259, 1.255, 10.734], [3.85, 4.76, 8.408], [1.098, 8.238, 11.679], [1.051, 5.594, 12.293], [5.267, 6.774, 10.568], [0.417, 6.801, 11.401], [6.465, 2.39, 7.189], [8.836, 2.005, 12.063], [0.369, 6.487, 9.816], [0.027, 9.278, 16.219], [6.499, 4.558, 21.163], [7.896, 0.418, 20.598], [4.668, 0.518, 22.81], [8.16, 1.78, 24.389], [8.426, 9.84, 18.567], [10.021, 3.677, 19.33], [4.708, 0.58, 20.779], [6.406, 2.931, 24.818], [6.278, 0.955, 19.038], [9.91, 8.479, 19.515], [9.906, 4.366, 23.287], [4.734, 8.965, 12.152], [4.667, 5.768, 22.805], [9.913, 0.49, 24.763], [1.156, 0.524, 22.806], [4.662, 7.028, 24.386], [1.377, 10.479, 18.747], [8.498, 7.814, 20.65], [9.915, 8.181, 24.816], [8.163, 8.496, 23.003], [4.664, 8.495, 22.998], [6.32, 9.772, 21.147], [3.102, 4.528, 21.076], [4.66, 1.78, 24.389], [6.37, 1.882, 21.274], [4.743, 5.507, 20.562], [3.044, 9.835, 21.146], [6.633, 2.988, 19.66], [1.193, 7.809, 19.931], [1.157, 1.781, 24.388], [3.019, 1.878, 21.173], [1.157, 3.248, 22.997], [1.159, 7.031, 24.383], [8.578, 2.149, 19.756], [1.91, 2.199, 17.614], [2.79, 3.083, 19.564], [6.416, 0.49, 24.761], [4.66, 3.242, 22.994], [2.909, 5.738, 24.748], [9.912, 9.618, 23.29], [8.155, 5.774, 22.806], [2.908, 4.361, 23.284], [8.157, 3.247, 22.999], [1.151, 5.771, 22.803], [9.933, 10.116, 20.916], [9.626, 4.541, 21.081], [6.382, 6.387, 19.434], [7.018, 5.875, 17.533], [7.714, 7.792, 17.366], [2.91, 8.178, 24.814], [4.794, 3.887, 19.247], [4.907, 0.337, 17.563], [0.824, 2.334, 20.057], [6.41, 5.738, 24.762], [4.525, 8.859, 18.243], [6.41, 8.18, 24.82], [1.27, 6.503, 18.494], [6.415, 9.614, 23.292], [8.168, 0.523, 22.808], [1.448, 0.531, 20.746], [8.17, 5.907, 20.58], [6.408, 4.365, 23.289], [7.883, 4.457, 18.846], [9.907, 2.932, 24.816], [2.91, 0.489, 24.757], [8.161, 7.028, 24.39], [2.909, 2.93, 24.814], [3.859, 1.263, 19.011], [6.591, 9.958, 16.742], [1.162, 8.498, 22.992], [9.906, 5.74, 24.758], [2.913, 9.614, 23.289], [5.217, 1.992, 16.439], [6.94, 7.344, 12.48], [8.643, 5.524, 16.206], [8.902, 9.577, 16.081], [8.632, 3.27, 13.664], [3.018, 0.08, 16.774], [7.314, 2.468, 15.132], [7.857, 9.295, 17.211], [1.45, 4.593, 18.978], [1.943, 6.945, 15.034], [1.769, 0.707, 17.43], [6.123, 4.32, 16.358], [5.975, 3.008, 15.606], [9.772, 6.261, 19.007], [0.168, 8.315, 17.514], [2.788, 7.381, 17.04], [3.646, 6.645, 19.134], [9.978, 4.763, 16.189], [0.686, 5.752, 16.423], [5.109, 3.224, 14.292], [7.999, 6.337, 11.93], [9.971, 3.682, 17.251], [5.168, 6.716, 17.047], [10.226, 4.173, 14.792], [4.123, 7.445, 17.878], [6.065, 4.258, 9.882]]}, "structure_after_r2SCAN": {"cell_angstrom": [10.5, 10.5, 30.0], "elements": "O O Si O O O O Si Si O O Si O O O Si O O Si Si Si O O Si O O O Si O O Si Si O O O O O Si Si O O O Si Si O O Si O O Si O O O O O O O O O Si O Si Si O O O O Si Si O O Si O Hf O Hf O Hf Hf O O Hf Hf O O O O Hf O O O O O O O Hf O Hf O Hf O Hf O O Hf O O Hf O O O Hf O Hf O O O O O Hf O O O Hf O O O O Hf Hf O Hf Hf Hf O O O Hf O O O O O Hf O O O O Dy O O P O Dy P O P O O O O P O O P O O O P O", "tags": "01110100010100111001001000001100110001001010111011101010000110101111011111221112112122221122211211111212211122222222111112111212122112122221122211111111111111111111111111", "positions_angstrom": [[2.293, 9.936, 7.156], [7.955, 0.53, 9.982], [5.847, 7.963, 11.417], [3.094, 5.141, 10.795], [10.026, 10.475, 7.361], [0.745, 7.971, 14.684], [7.614, 9.796, 6.052], [3.198, 8.731, 6.562], [0.568, 2.601, 8.629], [4.077, 0.894, 12.86], [9.346, 1.275, 5.264], [4.13, 10.338, 11.645], [1.461, 1.271, 8.637], [9.196, 4.045, 5.396], [5.52, 2.694, 11.732], [6.268, 5.765, 9.701], [0.704, -0.414, 16.306], [6.15, 9.936, 8.208], [1.002, 10.329, 8.056], [5.393, 2.744, 10.08], [3.392, 6.002, 7.438], [3.493, 7.612, 7.714], [9.385, 6.944, 11.985], [0.441, 7.893, 5.761], [5.853, 1.203, 6.246], [0.282, 7.858, 7.403], [1.754, 5.787, 7.504], [6.083, 5.442, 6.703], [7.745, 6.055, 10.413], [5.215, 0.376, 10.504], [0.398, 6.431, 8.213], [9.341, 2.633, 6.185], [7.941, 5.025, 12.737], [3.78, 2.705, 9.864], [2.081, 8.043, 5.49], [0.166, 2.857, 7.087], [4.703, 9.292, 6.08], [2.988, 4.077, 9.596], [6.062, 10.117, 6.592], [10.09, 9.16, 5.18], [3.016, 3.383, 12.645], [6.029, 2.026, 8.707], [2.677, 4.974, 12.352], [9.2, 10.286, 5.956], [0.972, 9.311, 9.302], [1.448, 3.794, 9.252], [1.124, 9.656, 10.865], [9.614, 5.577, 7.618], [10.414, 0.184, 11.17], [4.365, 2.491, 12.89], [9.809, 2.31, 9.591], [6.267, 6.156, 8.146], [3.331, 5.871, 13.47], [4.55, 5.86, 6.237], [2.624, 10.218, 11.112], [10.116, 6.56, 5.25], [7.469, 5.895, 5.93], [5.995, 3.833, 6.707], [8.076, 2.392, 7.165], [6.565, 10.266, 9.73], [6.779, 8.831, 10.446], [9.087, 5.544, 6.041], [9.242, 1.259, 10.713], [3.85, 4.76, 8.408], [1.062, 8.224, 11.642], [1.082, 5.544, 12.266], [5.265, 6.728, 10.542], [0.424, 6.769, 11.413], [6.465, 2.39, 7.189], [8.779, 2.052, 11.986], [0.372, 6.462, 9.812], [0.117, 8.568, 16.028], [6.74, 3.659, 20.993], [8.122, -0.466, 20.474], [4.911, -0.41, 22.641], [8.403, 0.851, 24.22], [8.535, 8.938, 18.387], [10.237, 2.706, 19.172], [4.917, -0.341, 20.603], [6.649, 2.002, 24.649], [6.42, 0.154, 18.789], [10.076, 7.611, 19.294], [10.149, 3.437, 23.118], [4.714, 8.873, 12.104], [4.91, 4.839, 22.635], [10.156, -0.439, 24.594], [1.399, -0.405, 22.636], [4.905, 6.099, 24.217], [1.538, 9.624, 18.559], [8.73, 6.912, 20.488], [10.158, 7.252, 24.647], [8.406, 7.567, 22.834], [4.907, 7.566, 22.828], [6.55, 8.877, 20.947], [3.332, 3.629, 20.926], [4.903, 0.852, 24.22], [6.617, 0.968, 21.086], [4.967, 4.604, 20.442], [3.286, 8.916, 20.965], [6.856, 2.1, 19.485], [1.365, 6.982, 19.743], [1.4, 0.852, 24.219], [3.249, 0.962, 21.029], [1.4, 2.319, 22.827], [1.402, 6.102, 24.214], [8.796, 1.228, 19.555], [2.105, 1.367, 17.463], [3.007, 2.183, 19.443], [6.659, -0.439, 24.592], [4.902, 2.313, 22.825], [3.152, 4.81, 24.579], [10.155, 8.689, 23.12], [8.398, 4.845, 22.636], [3.151, 3.432, 23.115], [8.4, 2.318, 22.829], [1.394, 4.842, 22.634], [10.148, 9.22, 20.723], [9.882, 3.636, 20.88], [6.635, 5.519, 19.298], [7.219, 5.035, 17.436], [7.932, 6.916, 17.082], [3.153, 7.249, 24.645], [5.009, 2.989, 19.11], [5.042, -0.474, 17.36], [1.051, 1.411, 19.928], [6.653, 4.81, 24.593], [4.7, 8.071, 18.176], [6.653, 7.251, 24.65], [1.459, 5.596, 18.393], [6.658, 8.685, 23.123], [8.411, -0.406, 22.638], [1.676, -0.403, 20.584], [8.418, 5.003, 20.45], [6.651, 3.436, 23.119], [8.126, 3.582, 18.689], [10.15, 2.003, 24.647], [3.153, -0.44, 24.587], [8.404, 6.099, 24.221], [3.152, 2.001, 24.645], [4.002, 0.347, 18.849], [6.68, 9.052, 16.567], [1.405, 7.569, 22.823], [10.149, 4.811, 24.589], [3.156, 8.685, 23.12], [5.245, 1.176, 16.156], [6.94, 7.282, 12.466], [8.809, 4.514, 15.916], [8.995, 8.833, 15.9], [8.564, 3.165, 13.714], [3.14, -0.774, 16.569], [7.159, 1.878, 14.698], [7.979, 8.438, 17.019], [1.657, 3.706, 18.86], [2.032, 6.398, 15.093], [1.922, -0.117, 17.266], [6.246, 3.469, 16.41], [5.93, 2.33, 15.459], [9.956, 5.446, 18.779], [0.336, 7.525, 17.246], [2.98, 6.569, 17.038], [3.904, 5.823, 19.095], [10.23, 3.876, 16.022], [0.851, 4.938, 16.294], [4.923, 2.911, 14.363], [8.007, 6.269, 11.94], [10.224, 2.811, 17.086], [5.366, 5.921, 16.988], [10.516, 3.316, 14.62], [4.334, 6.64, 17.844], [6.044, 4.217, 9.885]]}, "notes_on_the_results": {"known_limit": "Where our DFT code holds a lanthanide's 4f shell in the core, it uses pslibrary's PAW files with an added f projector. That projector was set by agreement with VASP, so a repeat in VASP isn't wholly independent. "}, "run_times": ["melt and quench of 2 cells with the learned potential PET-MAD, 64 runs (170 atoms): 3,767 to 6,128 s each on 4 vCPUs (AMD EPYC).", "r²SCAN relaxation in our DFT code, 128 runs (170 atoms): 126 to 942 s each on 16 vCPUs (AMD EPYC, Intel Xeon).", "HSE06 single point in our DFT code, 4 runs (170 atoms): 458 to 932 s each on 16 vCPUs (AMD EPYC, Intel Xeon)."]}